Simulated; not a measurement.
{"formula": "V2CrMn", "space_group": "Fm-3m", "property": "magnetic ground state among collinear orders", "method": {"name": "r²SCAN", "program": "dft", "known_error": "On metals of V to Ni other than oxides and halides in our tests, it told rightly whether a magnet has a net moment or is an antiferromagnet in 82 of 96, made strong magnets' net moments 14% too large on average, and gave moments to 13 of 22 that have no magnetic order. Its competing phases and elements may have used any of our builds. Put on one zero, their energies agreed within 0.13 meV per atom in nine of ten, but about one magnetic run in fifty ended in another state."}, "notes": ["The moments are spins alone, and a site's is that within a sphere whose radius is about 0.4 of its atom's shortest bond.", "Moments that are too large can reverse the polarisation's sign, as they do in iron.", "In our tests r²SCAN made most magnetic metals' net moments too large, a few by over half. A weak moment can be several times too large, and even a large one may not be real."], "caution": "Some of these results are doubtful; see the notes after them.", "values": {"magnetic_order": "ferrimagnetic", "kind_of_order_is_decided_in_this_method": true, "net_moment_μB_per_formula_unit": 0.6, "magnetisation_T": 0.14, "site_moments_μB": {"V": -1.4, "Cr": 1.72, "Mn": 2.09}, "spin_polarisation_at_fermi_level_percent": -60, "list_of_orders": [{"order": "the ground state's order (spins opposed in all of the Cr–V pairs at 2.54 Å)", "energy_meV_per_magnetic_atom": 0}, {"order": "no moments", "energy_meV_per_magnetic_atom": 102}]}, "structure": {"cell": {"a": 5.871}, "sites": [["V", "8c", 0.25, 0.25, 0.25], ["Cr", "4a", 0, 0, 0], ["Mn", "4b", 0.5, 0.5, 0.5]], "relaxed_in": "r²SCAN", "starting_structure": "a calculated one from the Open Quantum Materials Database"}, "ground_state": {"method": "r²SCAN", "program": "dft", "energy_above_hull_meV_per_atom": 0}, "notes_on_the_results": {"notes": ["By their coarse meshes of k-points, the list's energies can be several meV off.", "The polarisation is averaged over about 0.1 eV, and is negative since it favours the minority spin.", "Spins are opposed in all of the Cr–V pairs at 2.54 Å and in all of the Mn–V pairs at 2.54 Å.", "This is the lowest state found from 17 collinear starts. The list's distances and energies, per V or Cr or Mn atom, are from rougher runs with fewer k-points, on the structure relaxed from parallel spins. Some spins of a parallel start turned over by themselves, so there is no relaxed parallel state to compare with."]}}